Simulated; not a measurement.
{"material": "amorphous SiO₂/largely crystalline HfO₂ with an oxide layer of 50% Be and 50% Zr", "family": "dipole layers between amorphous silica and largely crystalline hafnia", "design": {"dopant": "Zr", "codopant": "Be", "share": 50}, "added_cations_1e14_per_cm2": {"Be": 3.63, "Zr": 3.63}, "method": "Learned potentials made this structure. NEP89 quenched the two films, and PET-MAD relaxed them, and then, with every mass set to 25 u, melted the middle of the stack at 5000 K, held it at 3200 K for 4.5 ps, cooled it to 1400 K in 9 ps and then to 100 K, and relaxed it. r²SCAN at 500 eV (PAW, Γ point, dipole correction) then relaxed it for up to 12 steps, towards 0.12 eV/Å. Atoms tagged 0 stayed where the potentials put them, and those tagged 2 moved as one body. The undoped stacks' and crystalline oxides' values were calculated beforehand in the DFT code, with the same PAW files. A threshold shift is the vacuum step of a blank, which is the same stack with a layer of HfO₂, less this stack's.", "check_against_measurements": "This method missed its check: for six elements, differences between mean shifts were 0.32 V off, where 0.25 was allowed and predicting no change gives 0.44. That supports a large change's direction, and not its size. The other quantities are unchecked. No measured shift was compared for Be. No measured shift was compared for Zr.", "limits": "There is no silicon channel, gate metal or fixed charge, and the layer was put at the interface by hand. The potentials have no explicit long-range electrostatics. PET-MAD's energies favour large dipoles more than r²SCAN's do, so it probably exaggerates differences between layers. The slab's free faces can set its gap. The melt's height is fixed by an assumed volume for each oxide, which the added thickness mostly repeats.", "note": "This is one small glass. Its step scatters from glass to glass by 0.6 to 1.2 V, depending on the layer, so only the mean of many is a prediction. A state's shares are as the DFT code divides it among the atoms, and another division would give other shares.", "zero_of_the_shifts": "The blank only adds HfO₂ to HfO₂, which should shift nothing, yet its vacuum step lies 0.26 ± 0.05 V from that of the stack with no layer, for an unknown cause. So the zero of these shifts is unsure by about that much, and those from the blank were mostly more negative than the measured ones.", "threshold_shift_of_all_cells_V": {"mean": 0.034, "standard_error": 0.067, "cells": 128, "mean_from_the_stack_with_no_layer": 0.299}, "r2SCAN": {"vacuum_step_hafnia_less_silica_eV": -2.955, "slab_gap_eV": 3.361, "highest_filled_state_shares": {"Si": 0.03, "O": 0.94, "Hf": 0.0, "Be": 0.02, "Zr": 0.0}, "lowest_empty_state_shares": {"Si": 0.0, "O": 0.4, "Hf": 0.6, "Be": 0.0, "Zr": 0.0}, "threshold_shift_V": 1.262, "largest_force_left_eV_per_angstrom": 0.086, "dopants": {"Be": {"effective_coordination_number": 3.13, "oxygen_bond_angstrom": 1.586, "share_of_its_oxygens_on_Si": 0.75, "share_of_its_oxygens_on_Hf": 0.33}, "Zr": {"effective_coordination_number": 5.3, "oxygen_bond_angstrom": 2.065, "share_of_its_oxygens_on_Si": 0.32, "share_of_its_oxygens_on_Hf": 0.74}}, "Si_O_Si_bridges": 38, "oxygens_on_one_Si": 20, "O_O_bonds": 0}, "structure_from_the_learned_potentials": {"cell_angstrom": [10.5, 10.5, 29.0], "elements": "Si O O O O O Si O O O O O Si Si O Si O O O Si O O O Si O Si Si Si O O Si Si O Si Si Si O O O Si Si O Si O O Si O O O O O Si O Si O O O O Si O Si O Si O O O O O O O O O O O O O O O Hf Hf O O O O O Hf Hf Hf Hf O O O O O O O Hf O Hf Hf O Hf O Hf Hf O O O O O Hf O O O O O O Hf O O O Hf O O Hf Hf O Hf O O Hf O Hf Hf O Hf O O O O O O Hf Hf O O Be O Be Zr Zr O O O O Zr Be O O Zr O Be O O", "tags": "11011111001111111000010010000111011000100000100000101010101000101110011111122212122121211121221121222221222111211212211212111112221221221112221111111111111111111111", "positions_angstrom": [[10.227, 3.945, 13.11], [2.748, 6.125, 10.973], [5.498, 1.942, 8.064], [9.37, 3.989, 17.474], [1.546, 0.221, 13.028], [3.508, 8.315, 9.833], [2.59, 6.993, 9.628], [1.691, 0.438, 18.18], [8.62, 5.064, 6.964], [3.021, 6.167, 8.27], [1.923, 2.165, 14.474], [6.228, 1.768, 11.726], [4.858, 8.603, 10.687], [9.079, 8.543, 12.68], [2.84, 7.364, 13.347], [9.685, 4.813, 15.997], [1.691, 3.225, 18.055], [2.45, 4.68, 6.061], [6.457, 4.384, 8.293], [3.416, 8.642, 6.525], [3.221, 0.674, 7.704], [8.151, 5.733, 9.647], [1.993, 8.897, 7.321], [6.089, 3.212, 7.242], [10.284, 0.428, 14.915], [8.752, 9.887, 7.586], [2.376, 6.126, 6.756], [6.188, 8.374, 8.076], [5.011, 3.895, 6.238], [3.906, 1.622, 10.177], [3.672, 6.503, 12.271], [4.788, 1.138, 11.467], [9.232, 0.253, 6.287], [8.337, 5.785, 11.28], [2.121, 1.864, 18.841], [0.744, 7.982, 7.848], [3.233, 3.182, 8.057], [9.786, 8.64, 7.759], [1.072, 7.529, 9.376], [7.53, 5.58, 8.08], [8.826, 3.444, 6.865], [0.48, 1.343, 7.904], [0.002, 1.269, 6.345], [3.533, 9.895, 5.495], [9.451, 4.721, 11.907], [3.462, 3.5, 6.457], [7.404, 2.807, 6.394], [4.726, 8.61, 7.458], [8.807, 0.345, 8.906], [3.287, 2.171, 5.551], [9.037, 7.211, 18.092], [3.953, 1.818, 8.606], [4.104, 1.573, 12.889], [2.821, 0.724, 6.098], [4.382, 5.128, 12.752], [9.991, 2.781, 5.938], [4.832, 1.952, 16.148], [9.069, 2.975, 8.407], [5.91, 4.884, 13.26], [6.768, 6.92, 7.658], [9.789, 1.638, 8.964], [0.836, 6.633, 6.917], [0.67, 1.289, 13.909], [7.237, 9.408, 7.412], [4.781, 10.017, 11.403], [10.18, 1.683, 10.498], [6.412, 0.604, 14.201], [3.229, 7.18, 5.844], [1.272, 0.677, 5.584], [1.245, 4.359, 13.317], [5.393, 8.514, 15.492], [6.126, 8.531, 9.678], [1.008, 5.508, 18.97], [9.028, 5.302, 19.827], [0.978, 8.706, 19.112], [10.066, 5.402, 23.456], [2.009, 5.408, 23.495], [7.577, 3.66, 21.687], [2.539, 8.912, 17.783], [0.861, 0.152, 23.076], [4.107, 10.121, 17.548], [10.104, 3.651, 21.499], [2.01, 8.901, 23.495], [6.551, 0.117, 17.793], [4.811, 5.414, 23.437], [10.482, 0.006, 19.44], [3.442, 8.906, 21.961], [10.37, 3.683, 19.342], [5.102, 3.786, 15.891], [3.681, 8.867, 19.778], [4.812, 1.913, 23.439], [8.03, 1.598, 16.039], [10.103, 7.154, 21.499], [4.852, 7.158, 21.479], [3.789, 5.4, 19.922], [8.875, 2.28, 19.634], [8.694, 5.409, 21.983], [6.502, 7.095, 17.574], [8.694, 1.909, 21.983], [0.862, 7.154, 23.078], [7.579, 7.161, 21.688], [6.102, 0.162, 23.071], [4.811, 8.911, 23.435], [2.371, 5.142, 17.322], [0.863, 3.653, 23.078], [2.323, 0.154, 21.677], [4.851, 3.657, 21.482], [5.95, 3.372, 13.914], [3.342, 6.983, 17.82], [3.549, 1.87, 19.624], [6.104, 3.66, 23.07], [0.896, 1.904, 19.944], [9.06, 10.192, 12.379], [7.251, 5.411, 23.5], [6.082, 1.942, 19.413], [2.326, 3.657, 21.68], [10.066, 8.91, 23.455], [7.676, 1.838, 17.941], [3.164, 4.374, 15.456], [2.013, 1.903, 23.495], [3.317, 10.256, 14.64], [6.104, 7.161, 23.067], [6.205, 8.808, 19.549], [7.873, 8.457, 13.798], [4.889, 7.081, 19.3], [7.773, 5.52, 18.092], [9.067, 8.924, 19.938], [3.443, 1.906, 21.963], [7.254, 1.913, 23.505], [7.575, 0.163, 21.689], [5.195, 3.803, 19.366], [7.251, 8.912, 23.501], [3.442, 5.408, 21.963], [5.115, 0.051, 19.277], [2.323, 7.156, 21.676], [8.693, 8.912, 21.982], [9.096, 0.187, 18.119], [6.672, 3.775, 17.563], [6.012, 5.673, 14.71], [4.85, 0.159, 21.482], [10.071, 1.903, 23.452], [10.102, 0.15, 21.496], [10.372, 7.068, 19.485], [8.29, 0.065, 14.831], [8.748, 7.346, 11.609], [4.194, 4.258, 17.703], [2.933, 0.967, 13.673], [0.695, 5.339, 16.198], [5.917, 1.886, 13.27], [1.754, 8.814, 14.138], [4.998, 10.486, 15.602], [10.137, 2.208, 12.953], [0.0, 8.244, 13.389], [8.047, 9.092, 16.193], [9.48, 4.06, 14.578], [6.955, 7.433, 15.345], [9.666, 1.014, 11.724], [4.943, 7.431, 11.794], [6.993, 5.35, 12.151], [7.796, 8.941, 18.229], [1.664, 8.525, 16.093], [2.172, 3.748, 14.371], [6.307, 5.483, 19.553], [8.405, 5.834, 16.069]]}, "structure_after_r2SCAN": {"cell_angstrom": [10.5, 10.5, 29.0], "elements": "Si O O O O O Si O O O O O Si Si O Si O O O Si O O O Si O Si Si Si O O Si Si O Si Si Si O O O Si Si O Si O O Si O O O O O Si O Si O O O O Si O Si O Si O O O O O O O O O O O O O O O Hf Hf O O O O O Hf Hf Hf Hf O O O O O O O Hf O Hf Hf O Hf O Hf Hf O O O O O Hf O O O O O O Hf O O O Hf O O Hf Hf O Hf O O Hf O Hf Hf O Hf O O O O O O Hf Hf O O Be O Be Zr Zr O O O O Zr Be O O Zr O Be O O", "tags": "11011111001111111000010010000111011000100000100000101010101000101110011111122212122121211121221121222221222111211212211212111112221221221112221111111111111111111111", "positions_angstrom": [[10.348, 4.015, 12.965], [2.76, 6.135, 10.96], [5.498, 1.942, 8.064], [9.468, 4.186, 17.256], [1.654, 0.317, 12.887], [3.497, 8.335, 9.847], [2.591, 7.004, 9.615], [1.768, 0.638, 17.915], [8.62, 5.064, 6.964], [3.021, 6.167, 8.27], [2.027, 2.237, 14.382], [6.296, 1.817, 11.58], [4.86, 8.633, 10.67], [9.183, 8.612, 12.53], [2.895, 7.337, 13.357], [9.786, 5.01, 15.79], [1.783, 3.426, 17.81], [2.45, 4.68, 6.061], [6.457, 4.384, 8.293], [3.416, 8.642, 6.525], [3.221, 0.674, 7.704], [8.216, 5.757, 9.585], [1.993, 8.897, 7.321], [6.089, 3.212, 7.242], [10.45, 0.447, 14.817], [8.752, 9.887, 7.586], [2.376, 6.126, 6.756], [6.188, 8.374, 8.076], [5.011, 3.895, 6.238], [3.896, 1.635, 10.18], [3.705, 6.511, 12.231], [4.851, 1.171, 11.41], [9.232, 0.253, 6.287], [8.461, 5.866, 11.178], [2.207, 2.057, 18.58], [0.744, 7.982, 7.848], [3.233, 3.182, 8.057], [9.786, 8.64, 7.759], [1.068, 7.53, 9.38], [7.53, 5.58, 8.08], [8.826, 3.444, 6.865], [0.48, 1.343, 7.904], [0.002, 1.269, 6.345], [3.533, 9.895, 5.495], [9.57, 4.792, 11.774], [3.462, 3.5, 6.457], [7.404, 2.807, 6.394], [4.726, 8.61, 7.458], [8.807, 0.345, 8.906], [3.287, 2.171, 5.551], [9.125, 7.39, 17.848], [3.953, 1.818, 8.606], [4.236, 1.626, 12.864], [2.821, 0.724, 6.098], [4.479, 5.138, 12.63], [9.991, 2.781, 5.938], [5.0, 2.092, 15.988], [9.069, 2.975, 8.407], [6.021, 4.967, 13.119], [6.768, 6.92, 7.658], [9.789, 1.638, 8.964], [0.836, 6.633, 6.917], [0.79, 1.352, 13.813], [7.237, 9.408, 7.412], [4.811, 10.048, 11.392], [10.236, 1.744, 10.472], [6.565, 0.709, 14.032], [3.229, 7.18, 5.844], [1.272, 0.677, 5.584], [1.374, 4.395, 13.143], [5.464, 8.657, 15.276], [6.132, 8.54, 9.677], [1.103, 5.699, 18.745], [9.123, 5.494, 19.585], [1.07, 8.913, 18.893], [10.156, 5.598, 23.194], [2.098, 5.604, 23.234], [7.667, 3.856, 21.426], [2.622, 9.103, 17.558], [0.95, 0.349, 22.814], [4.193, 10.301, 17.322], [10.193, 3.848, 21.237], [2.1, 9.098, 23.234], [6.641, 0.286, 17.511], [4.9, 5.61, 23.175], [10.558, 0.216, 19.176], [3.531, 9.103, 21.699], [10.477, 3.874, 19.096], [5.198, 3.936, 15.697], [3.766, 9.06, 19.535], [4.902, 2.109, 23.177], [8.223, 1.755, 15.784], [10.192, 7.35, 21.238], [4.941, 7.355, 21.217], [3.878, 5.593, 19.667], [8.991, 2.437, 19.365], [8.784, 5.606, 21.722], [6.582, 7.268, 17.361], [8.783, 2.106, 21.721], [0.951, 7.351, 22.816], [7.669, 7.358, 21.426], [6.192, 0.358, 22.809], [4.9, 9.107, 23.173], [2.472, 5.35, 17.088], [0.952, 3.85, 22.816], [2.412, 0.35, 21.416], [4.94, 3.853, 21.221], [6.124, 3.46, 13.754], [3.452, 7.187, 17.588], [3.637, 2.058, 19.361], [6.193, 3.857, 22.808], [1.006, 2.098, 19.706], [9.144, 10.285, 12.329], [7.34, 5.608, 23.238], [6.18, 2.116, 19.155], [2.415, 3.853, 21.419], [10.156, 9.106, 23.193], [7.776, 2.005, 17.653], [3.242, 4.484, 15.269], [2.102, 2.099, 23.233], [3.357, 10.331, 14.571], [6.193, 7.358, 22.806], [6.294, 9.01, 19.306], [7.95, 8.497, 13.599], [4.991, 7.269, 19.041], [7.866, 5.695, 17.871], [9.157, 9.121, 19.683], [3.532, 2.102, 21.702], [7.343, 2.109, 23.244], [7.665, 0.359, 21.427], [5.297, 3.982, 19.121], [7.34, 9.109, 23.239], [3.531, 5.605, 21.701], [5.208, 0.247, 19.014], [2.412, 7.353, 21.414], [8.783, 9.108, 21.72], [9.176, 0.344, 17.853], [6.773, 3.955, 17.328], [6.058, 5.759, 14.58], [4.94, 0.356, 21.22], [10.16, 2.1, 23.19], [10.191, 0.346, 21.234], [10.47, 7.268, 19.225], [8.441, 0.164, 14.621], [8.895, 7.428, 11.444], [4.301, 4.471, 17.478], [3.018, 1.036, 13.58], [0.782, 5.56, 15.994], [6.066, 1.98, 13.124], [1.839, 8.88, 14.019], [5.108, 10.632, 15.394], [10.214, 2.272, 12.904], [0.098, 8.325, 13.24], [8.122, 9.214, 15.962], [9.593, 4.204, 14.411], [7.002, 7.554, 15.133], [9.747, 1.097, 11.694], [4.958, 7.473, 11.788], [7.127, 5.488, 12.079], [7.88, 9.114, 17.984], [1.66, 8.588, 15.954], [2.284, 3.802, 14.212], [6.405, 5.66, 19.328], [8.488, 6.007, 15.844]]}, "run_times": ["melt and quench of 2 cells with the learned potential PET-MAD, 64 runs (164 atoms): 2,131 to 5,766 s each on 4 vCPUs (AMD EPYC, Intel Xeon).", "r²SCAN relaxation, 128 runs (164 atoms): 101 to 643 s each on 16 vCPUs (AMD EPYC, Intel Xeon).", "HSE06 single point, 4 runs (164 atoms): 531 to 794 s each on 16 vCPUs (AMD EPYC, Intel Xeon)."]}